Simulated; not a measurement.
{"formula": "GaO", "space_group": "Imm2", "property": "quasiparticle band gap", "method": {"name": "G₀W₀ from r²SCAN, without phonons or spin–orbit coupling, but for the values that name the coupling", "program": "dft", "known_error": "In our tests on 25 oxides such as SnO₂, CaO and LaAlO₃, G₀W₀ from r²SCAN missed 12 measured band gaps by 0.4 eV on average, either way, and lay 0.3 above 13 edges of absorption."}, "notes": ["For the gap with spin–orbit coupling, each band edge is moved as the coupling moves it in r²SCAN.", "Excitons absorb light below this gap: by some tens of meV in a covalent semiconductor, by up to several tenths of an eV in an oxide, and by 1 to 4 eV where molecular ions or separate groups, such as NO₂⁻ or VO₄³⁻, hold them.", "The DFT code gives the quasiparticle levels, and our own scripts extrapolate them in plane waves and k-points and interpolate them onto a denser mesh of k-points.", "Coordinates of k are in the reciprocal axes of the conventional cell.", "The remaining notes are on the crystal's structure and ground state.", "The crystal lies 37 meV per atom above another structure of this formula, one from our own calculations in space group Pbca."], "caution": "Some of these results are doubtful; see the notes after them.", "structure": {"cell": {"a": 3.082, "b": 8.15, "c": 4.87}, "sites": [["Ga", "4d", 0, 0.1488, 0], ["O", "4d", 0, 0.2507, 0.3504]], "relaxed_in": "r²SCAN", "starting_structure": "a calculated one from the Alexandria database"}, "values": {"band_gap_eV": 3.54, "gap_type": "direct, or nearly so", "valence_top_at": "zone-boundary point k = (0, 1, 0)", "conduction_bottom_at": "zone-boundary point k = (0, 1, 0)", "least_direct_gap_eV": 3.54, "numerical_error_eV": 0.06, "quasiparticle_weight_at_valence_top": 0.78, "quasiparticle_weight_at_conduction_bottom": 0.82, "gap_between_the_same_states_in_r²SCAN_eV": 2.1, "gap_between_the_same_states_with_bare_exchange_eV": 9.5, "band_gap_with_spin_orbit_eV": 3.54, "least_direct_gap_with_spin_orbit_eV": 3.54}, "ground_state": {"method": "r²SCAN", "program": "dft", "energy_above_hull_meV_per_atom": 37, "band_gap_eV": 2.09, "magnetic_order": "none"}, "notes_on_the_results": {"notes": ["Other k-points, in another valley or along a flat band, lie so near an edge in energy that whether the gap is direct is too close to tell. Taken at face value, the valence band is about as high at a point near k = (0.13, 1, 0) as at the zone-boundary point k = (0, 1, 0).", "In r²SCAN the valence-band top is at a point near k = (0.13, 1, 0), where G₀W₀'s band is too near its own top to tell which is higher.", "On 96 k-points, with the screening and the empty bands cut off at 100 eV, G₀W₀'s gap is an unconverged 3.32 eV. Extrapolating the mesh, from 48 and 96 points, changes that by +0.01 eV. Extrapolating the basis, by runs with harder PAW files and cutoffs of up to 400 eV on a coarser mesh, and by a remainder that is fitted to higher cutoffs in small cells, changes it by +0.21 eV. The numerical error is about ±0.06 eV, mostly from the basis.", "Spin–orbit coupling changes r²SCAN's gap by under 0.02 eV."]}, "run_times": {"this_property": ["G₀W₀@r²SCAN quasiparticle energies with their ground state, 6 runs (4 atoms): from 5 s (12 k-points, 158 bands, 100 eV screening cutoff) to 77 s (12 k-points, 1,138 bands, 400 eV screening cutoff) on 4 vCPUs (Intel Xeon), summing to 2.4 min.", "r²SCAN single point with band energies, 2 runs (4 atoms, 135 k-points): 5 s (bands at 22 k-points) and 5 s (bands at 2 k-points) on 4 vCPUs (Intel Xeon).", "r²SCAN+SOC single point with band energies (4 atoms, 135 k-points, with a search for the band edges over many further k-points): 20 s on 4 vCPUs (Intel Xeon).", "Together these used 11 vCPU-minutes."]}}